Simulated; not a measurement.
{"film": "amorphous In–Zn oxide (In:Zn = 1:3)", "defect": "one N in place of an O", "series": "N atoms in place of O in amorphous In–Zn oxide (In:Zn = 1:3), from site to site", "method": "Plane-wave PAW DFT in our DFT code, at the one k-point (¼, ¼, ¼) and at the film's own fixed lattice. r²SCAN found the structures, with the middle of a smooth cutoff at 330 eV in the searches and then at 540 eV. HSE06, DD-PBE0 and HISS are single points at those structures, at 510 eV. DD-PBE0 has 1/ε∞ = 0.252 of exact exchange, by the film's calculated ε∞, and HISS is a double range-separated hybrid. An even number of electrons was relaxed without spin, and then tested for a lower magnetic state in r²SCAN, but not in the hybrids. \"HSE06, relaxed\" is no single point, but has each structure converged again in HSE06. At each charge DFT relaxed starting structures about the site. Where a first round of those gave a form of the wanted sort, with an even number of electrons, a learned potential proposed more. The lowest form of that sort was taken, which needn't be the lowest in the cell. Where hops were searched, it then settled, step by step, into any lower minimum that it reaches with its charge kept, either over less than 0.2 eV or, if that minimum is no hop away, by a way no higher than its lowest hop. The film wasn't annealed about it. At −1 it's the ion N³⁻ at the chosen O's site, or within 2.5 Å of it. At 0 that N has one hole, and at +1 it's bonded to a neighbouring O, wherever the two then lie. A lone N with two holes, or one that is bonded to several O, wasn't searched. A single hole counts as trapped if two atoms have at least 0.45 of its spin in r²SCAN, by Hirshfeld's moments. r²SCAN tends to spread a hole, and to distort the film too little about it. It may find none where a hybrid would, and the hybrids' single points may bind one too weakly. That, or a missed form, would make the correlation energy U too low. A formation energy has the Fermi level at the same method's conduction edge, counts N from ½N₂ and O from ½O₂ at rest, and has Kumagai and Oba's correction for a charge's images. A level (q/q′) is the Fermi level at which those charges' lowest forms tie. Unless they say otherwise, levels are counted from the same method's conduction edge in the perfect cell, with its atoms at rest, so a positive one is in the band. The valence edge is that cell's highest filled level, and a level under it means that the holes would rather be in the band. Two charges' forms may lie at different places, and what is calculated from both then includes the energy of that move. The edges are from a 2×2×2 mesh through Γ. Electrons that spread over more than a quarter of the atoms are the band's, and give no value. Atoms' charges and spins, lengths and harmonic wavenumbers are r²SCAN's, the last with all but the defect's own atoms held. A free energy adds the ideal gases, those atoms' modes and an O₂'s spin states, less the chosen O's three modes for each O of the film that those atoms include or replace, and no other change in the film's vibrations or edges. To see whether the glass itself had relaxed, each of r²SCAN's forms was undone and relaxed, which can miss a gain. A form one hop away wasn't, and may include one. It's the end of a hop that was recorded, and others may end lower. In, Ga and Zn count as bonded to O, F or N within 2.65, 2.35 and 2.5 Å, and to Cl within 0.35 more. Two anions are bonded within 2.1 Å, or 2.3 with Cl. A metal's count of O leaves out an added O₂. Its bond to O is broken or made if it passes that length by 0.15 Å on both sides. Coordinates are in Å from the middle of the defect's anions, or from the O that has most of a lone hole, as are a form's distances to the chosen site and to other forms. The film's change leaves out any atom that is added or taken out, with its bonds.", "film's_making": "The film is modelled by 7 cubic, periodic and stoichiometric cells of 153 atoms, with no surface and no hydrogen of their own. A learned potential cooled each from a melt, at 30 K/ps from 1,900 to 700 K, at no pressure. Most compositions were cooled more slowly, but those like this one then tend to crystallise. 3 more of this film's cells were dropped for beginning to crystallise. r²SCAN relaxed the cells to zero pressure, though a cube keeps a shear stress of about 1 GPa, and aged them: it put a vacancy (neutral, and +2) or a proton at each O, or a hydride beside each metal atom, relaxed, undid that and relaxed again, and kept any form that was over 0.04 eV lower with no O–O or metal–metal bond. A wider search can still find lower ones. A sputtered or ALD film isn't made so, and its structure may differ.", "known_errors": "At 30 sites of ten such defects in three compositions, r²SCAN's search was repeated with up to twice the starts and other random shakes. Of their 55 forms, 51 kept their energy within 0.05 eV. The other four differed by 0.3 to 0.5 eV (20 to 35% of r²SCAN's mean gap), two each way, so a search can miss a lower form. In cells four times as large, relaxed again in r²SCAN at the lower cutoff and with no new search, 55 formation energies moved by 0.13 eV, and 39 levels by 0.12 (root mean squares; both about 9% of that gap). Those of charged added O, of two holes and of two trapped electrons moved by up to 0.5. At the same structures, 16 r²SCAN levels differed in VASP by 0.04 eV, and 47 formation energies by 0.08 (root mean squares; 3 and 6% of that gap). From each method's conduction edge, 27 two-electron levels of added O, and of N, F or Cl in an O's place, lay on average 0.60 eV higher in r²SCAN than in the RPA with G₀W₀'s edge, and 0.42 higher in HSE06 (20 and 14% of G₀W₀'s gap). DD-PBE0's and HISS's differed from the RPA's by 2 and 4% of it (root mean squares).", "lab_check": "No energy or level of this defect in an amorphous film was compared with a measurement, so those and their trends with composition are unchecked. In crystals, the enthalpies of making Zn₃N₂, GaN and InN from their metals' oxides and N₂, with O₂ given off, were compared with measured ones, at 298 K and with r²SCAN's harmonic modes. HSE06's were 8% too low (0.39 eV for each N; a root mean square), which misses our bar of 0.2 eV, DD-PBE0's 8%, r²SCAN's 6% and HISS's 3%. HSE06's changes between metals were off by 22% of the measured changes, within our bar of 50%. In crystalline ZnO, the (0/−1) level's depth under the conduction edge was compared with a measured optical threshold. HSE06's was 45% too shallow (0.95 eV), which misses our bar of 0.3 eV, r²SCAN's 72%, DD-PBE0's 30% and HISS's 27%, though a threshold can overstate a level's depth. There HSE06 puts most of the neutral form's hole on N, as is observed. The level's change between oxides is unchecked. HSE06's gap of amorphous InGaZnO₄ is 21% under measured ones, and DD-PBE0's and HISS's are 8 to 9% over.", "cell": {"atoms": "In18 Zn54 O81", "side_Å": 12.42, "film's_density_g/cm³": 6.03}, "site": "cell 7, site 131 (InZn3), an O that was chosen at random, apart from its cell's others", "that_O_in_the_perfect_film": {"its_metals_(and_how_many_O_each_has)": "Zn at 1.98 Å (4 O), Zn at 2.03 Å (5 O), Zn at 2.04 Å (4 O), In at 2.06 Å (5 O)", "Bader_charge_e": -1.28, "electron's_potential_energy_over_the_mean_at_O_eV": 0.02, "atoms_within_3.5_Å_of_it_xyz": "O 0.00 0.00 0.00; Zn -0.93 1.66 0.57; Zn 0.70 -0.17 -1.89; Zn 1.88 0.29 0.74; In -1.01 -1.70 0.56; O 2.16 1.06 -1.02; O 0.10 -1.83 2.29; O 0.56 2.95 0.51; O -0.17 -2.00 -2.43; O -2.72 -1.42 -0.74; O -1.73 1.32 2.31; O -2.21 2.10 -0.90; O 0.04 1.49 -2.92; O 2.88 -1.37 1.04; In 1.14 2.82 -1.49"}, "cell's_gap_eV": {"r²SCAN": 0.84, "HSE06": 1.93, "DD-PBE0": 2.64, "HISS": 2.81, "HSE06, relaxed": 1.99}, "calculated_static_permittivity_in_the_correction": 13.3, "charges": [{"charge": "+1", "starting_structures": "33", "it_is": "N bonded to an O", "bonds": ["O–N at 1.571 Å"], "its_anions": [{"atom": "O", "its_metals_(and_how_many_O_each_has)": "Zn at 1.95 Å (4 O), Zn at 2.20 Å (5 O), Zn at 2.31 Å (4 O), In at 2.35 Å (5 O)", "Bader_charge_e": -0.91}, {"atom": "N", "its_metals_(and_how_many_O_each_has)": "Zn at 1.92 Å (4 O), Zn at 1.99 Å (3 O), In at 2.18 Å (4 O)", "Bader_charge_e": -0.91}], "from_the_chosen_site_Å": 1.07, "film's_change": {"furthest_move": "O by 0.90 Å", "move_over_0.5_Å": "4 O and 3 Zn", "bonds_broken": "1 In–O and 2 Zn–O", "bonds_made": "1 In–O and 4 Zn–O"}, "atoms_within_3.5_Å_xyz": "O 0.76 0.19 -0.01; N -0.76 -0.19 0.01; Zn -0.37 -0.79 -1.77; Zn 1.12 -0.44 1.80; Zn -1.68 1.30 0.96; In 0.26 2.22 -1.09; In -1.54 -1.96 1.01; O 0.09 2.57 0.94; Zn 2.60 -0.16 -1.16; O -0.66 1.00 -2.61; O 1.43 -1.17 -2.47; O -0.30 -1.54 2.68; O 2.29 -1.97 1.63; O 1.78 1.07 2.77; O -2.98 1.71 -0.50", "its_own_atoms'_wavenumbers_cm⁻¹": [699, 604, 494, 432, 344, 240], "highest_filled_Kohn–Sham_level,_where_it's_over_the_valence_edge_and_lies_at_the_defect,_from_the_conduction_edge_eV": {"HSE06": -1.69, "DD-PBE0": -2.39, "HISS": -2.51, "HSE06, relaxed": -1.61}, "formation_energy_eV": {"r²SCAN": 5.07, "HSE06": 5.26, "DD-PBE0": 5.59, "HISS": 5.85, "HSE06, relaxed": 5.28}, "of_which_the_images'_correction_in_r²SCAN_eV": 0.07, "to_add_for_a_free_energy_eV": {"against": "1 bar of N₂ and 0.2 bar of O₂"}}, {"charge": "0", "starting_structures": "8, of which 1 shared their charge with a band, or had no bond to hold it", "its_anions": [{"atom": "N", "its_metals_(and_how_many_O_each_has)": "Zn at 1.95 Å (3 O), Zn at 1.96 Å (3 O), Zn at 2.01 Å (4 O), In at 2.07 Å (4 O)", "Bader_charge_e": -1.32, "spin": 0.39}], "atoms_with_at_least_0.1_of_the_hole's_spin": [{"atom": "N", "its_metals_(and_how_many_O_each_has)": "Zn at 1.95 Å (3 O), Zn at 1.96 Å (3 O), Zn at 2.01 Å (4 O), In at 2.07 Å (4 O)", "Bader_charge_e": -1.32, "spin": 0.39, "is_the_defect's_own_atom": true}, {"atom": "O", "its_metals_(and_how_many_O_each_has)": "Zn at 1.88 Å (5 O), Zn at 2.01 Å (3 O), Zn at 2.04 Å (4 O), In at 2.11 Å (5 O)", "Bader_charge_e": -1.15, "spin": 0.25, "from_the_first_Å": 2.48, "is_the_defect's_own_atom": false}], "from_the_chosen_site_Å": 0.08, "film's_change": {"furthest_move": "Zn by 0.74 Å", "move_over_0.5_Å": "1 Zn and 2 O", "bonds_broken": "1 Zn–O", "bonds_made": "1 In–O and 2 Zn–O"}, "atoms_within_3.5_Å_xyz": "N 0.00 0.00 0.00; Zn -0.92 1.64 0.50; Zn 1.77 0.19 0.81; Zn 0.68 -0.25 -1.88; In -1.04 -1.73 0.48; O 2.03 1.01 -1.00; O 0.07 -1.93 2.25; O 0.65 2.98 0.46; O -1.74 1.29 2.27; O -2.15 2.11 -1.03; O -0.21 -2.02 -2.47; O -2.84 -1.43 -0.77; O 0.07 1.39 -3.01; In 1.00 2.77 -1.59; O 2.92 -1.40 1.02", "formation_energy_eV": {"r²SCAN": 4.6, "HSE06": 4.83, "DD-PBE0": 4.85, "HISS": 5.02, "HSE06, relaxed": 4.78}}, {"charge": "−1", "starting_structures": "22", "it_is": "a nitride ion", "its_anions": [{"atom": "N", "its_metals_(and_how_many_O_each_has)": "Zn at 1.91 Å (3 O), Zn at 1.93 Å (3 O), Zn at 1.94 Å (3 O), In at 2.05 Å (4 O)", "Bader_charge_e": -1.51}], "from_the_chosen_site_Å": 0.08, "film's_change": {"furthest_move": "Zn by 0.61 Å", "move_over_0.5_Å": "1 Zn", "bonds_broken": "1 Zn–O", "bonds_made": "1 Zn–O"}, "atoms_within_3.5_Å_xyz": "N 0.00 0.00 0.00; Zn 0.57 -0.23 -1.81; Zn -0.93 1.57 0.63; Zn 1.73 0.18 0.85; In -1.02 -1.68 0.61; O 2.37 1.34 -0.69; O 0.12 -1.92 2.35; O 0.51 2.99 0.68; O -2.78 -1.40 -0.72; O -2.22 2.17 -0.84; O 0.06 1.52 -2.85; O -0.22 -2.07 -2.47; O -1.74 1.36 2.42; In 1.06 2.81 -1.37; O 2.92 -1.36 1.14", "its_own_atoms'_wavenumbers_cm⁻¹": [658, 613, 514], "highest_filled_Kohn–Sham_level,_where_it's_over_the_valence_edge_and_lies_at_the_defect,_from_the_conduction_edge_eV": {"HISS": -2.08}, "formation_energy_eV": {"r²SCAN": 4.41, "HSE06": 4.21, "DD-PBE0": 3.92, "HISS": 4.06, "HSE06, relaxed": 4.18}, "of_which_the_images'_correction_in_r²SCAN_eV": 0.1, "to_add_for_a_free_energy_eV": {"against": "1 bar of N₂ and 0.2 bar of O₂", "100 °C": -0.04}}], "between_the_charges'_forms_in_r²SCAN_Å": {"+1 and 0": 1.0, "+1 and −1": 1.1, "0 and −1": 0.2}, "levels_from_the_conduction_edge_eV": {"(+1/−1)": {"r²SCAN": -0.33, "HSE06": -0.53, "DD-PBE0": -0.84, "HISS": -0.89, "HSE06, relaxed": -0.55}, "(+1/0)": {"r²SCAN": -0.47, "HSE06": -0.44, "DD-PBE0": -0.74, "HISS": -0.83, "HSE06, relaxed": -0.51}, "(0/−1)": {"r²SCAN": -0.19, "HSE06": -0.61, "DD-PBE0": -0.93, "HISS": -0.96, "HSE06, relaxed": -0.6}}, "those_levels_over_the_valence_edge_eV": {"(+1/−1)": {"r²SCAN": 0.51, "HSE06": 1.41, "DD-PBE0": 1.8, "HISS": 1.92, "HSE06, relaxed": 1.43}, "(+1/0)": {"r²SCAN": 0.37, "HSE06": 1.5, "DD-PBE0": 1.9, "HISS": 1.98, "HSE06, relaxed": 1.48}, "(0/−1)": {"r²SCAN": 0.65, "HSE06": 1.32, "DD-PBE0": 1.71, "HISS": 1.85, "HSE06, relaxed": 1.39}}, "correlation_energy_U,_the_second_electron's_level_less_the_first's_eV": {"r²SCAN": 0.28, "HSE06": -0.17, "DD-PBE0": -0.19, "HISS": -0.13, "HSE06, relaxed": -0.09}, "stablest_of_these_charges_at_the_conduction_edge,_before_any_hop": {"r²SCAN": "−1", "HSE06": "−1", "DD-PBE0": "−1", "HISS": "−1", "HSE06, relaxed": "−1"}, "those_methods_agree_on_it": true, "formation_energy_of_this_site's_bare_vacancy,_before_any_settling_elsewhere,_by_charge_eV": {"+2": {"r²SCAN": 2.19, "HSE06": 2.4, "DD-PBE0": 3.03, "HISS": 3.36, "HSE06, relaxed": 2.45}, "0": {"r²SCAN": 3.24, "HSE06": 3.04, "DD-PBE0": 3.07, "HISS": 3.43, "HSE06, relaxed": 3.04}}, "energy_of_filling_it_from_½N₂,_with_electrons_at_the_conduction_edge_eV": {"from charge 0 to −1": {"r²SCAN": 1.18, "HSE06": 1.17, "DD-PBE0": 0.85, "HISS": 0.63, "HSE06, relaxed": 1.14}, "from charge +2 to −1": {"r²SCAN": 2.22, "HSE06": 1.81, "DD-PBE0": 0.88, "HISS": 0.7, "HSE06, relaxed": 1.73}}, "note_on_the_runs": "A run of rough relaxations has up to four, with the time of all and the steps of the longest.", "run_times": ["rough r²SCAN relaxations of a search, in our DFT code, 32 runs (153 atoms): 93 to 1,635 s each on 4 vCPUs (AMD EPYC, Intel Xeon).", "relaxations with a learned potential, and not DFT, 2 runs (153 atoms): 5 to 6 s each on one shared H100.", "r²SCAN relaxation and single point, in our DFT code, 5 runs (153 atoms): 165 to 335 s each on 8 vCPUs (AMD EPYC).", "single points in HSE06, DD-PBE0, HISS, with the search for lower states, in our DFT code, 3 runs (153 atoms): 47 to 130 s each on one H100.", "HSE06 relaxation and single point, in our DFT code, 3 runs (153 atoms): 25 to 74 s each on one H100.", "r²SCAN force constants by finite differences, in our DFT code, 3 runs (153 atoms): 163 to 341 s each on 8 vCPUs (AMD EPYC).", "the molecule N₂ in each method, with its modes, in our DFT code (2 atoms): 166 s on 8 vCPUs (AMD EPYC).", "the molecule O₂ in each method, in our DFT code (2 atoms): 72 s on one H200.", "rough r²SCAN relaxations of a search, in our DFT code (153 atoms): 7 s on one H200.", "r²SCAN relaxation and single point, in our DFT code (153 atoms): 12 s on one H200.", "single points in HSE06, DD-PBE0, HISS, with the search for lower states, in our DFT code (153 atoms): 45 s on one H200.", "HSE06 relaxation and single point, in our DFT code (153 atoms): 32 s on one H200.", "single points in r²SCAN, HSE06, DD-PBE0, HISS, with the search for lower states, in our DFT code (153 atoms): 113 s on one H200.", "single points in HSE06, with the search for lower states, in our DFT code (153 atoms): 38 s on one H200."]}